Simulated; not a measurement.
{"formula": "C4H8ClN", "space_group": "P2_1/c", "property": "orbital make-up of the electronic states", "method": {"name": "r²SCAN+rVV10, with Löwdin's projections of the states", "program": "our DFT code", "known_error": "In our tests on 61 crystals, our DFT code and VASP agreed within 0.05 eV on a centre and 1 point on a share nine times in ten, but another choice of orbitals often changes a share by 10 to 60% of itself, and typically moves a centre by 0.1 eV, or by 0.3 for an early metal's d and 0.7 for a metal's p."}, "notes": ["Our DFT code projects the states on free atoms' orbitals, made orthogonal by Löwdin's method, and our own script averages over energy, so counts and shares are approximate.", "A shell's centre is the mean energy of the middle 80% of its filled states, over all its element's atoms, and its marks are the means around their 10% and 90% points. Its count includes its share of the bonds, so a formally empty shell has one too.", "What a shell has below the lowest energy that is counted, as in the 2s bands of N, O and F, is left out, so its count can be short.", "Energies are from the valence-band top, and states are counted down to −12 eV. A shell may have gaps between its marks, so its centre is a mean and needn't be a level. Weight in a distant band can pull a mark far out, and the centre too.", "The shares of the highest filled and the lowest empty state are means over any states that are degenerate with them. Those within 0.3 eV can differ, since a flatter band nearby can outweigh that state.", "The rest of the states lies in shells that aren't named, such as most elements' outer s, or in no orbital, as between the atoms.", "The remaining notes are on the crystal's structure and ground state.", "In a crystal of molecules, the gap in r²SCAN+rVV10 was typically 35 to 45% narrower than by G₀W₀ in our tests."], "structure": {"cell": {"a": 10.344, "b": 5.559, "c": 11.824, "beta": 123.28}, "sites": [["C", "4e", 0.0587, 0.1374, 0.1596], ["C", "4e", 0.102, 0.6212, 0.3831], ["C", "4e", 0.1901, 0.1622, 0.191], ["C", "4e", 0.196, 0.6763, 0.982], ["H", "4e", 0.1122, 0.6304, 0.2956], ["H", "4e", 0.1506, 0.0524, 0.9322], ["H", "4e", 0.1555, 0.5014, 0.9332], ["H", "4e", 0.1889, 0.6826, 0.0705], ["H", "4e", 0.305, 0.1824, 0.2141], ["H", "4e", 0.3777, 0.7147, 0.9509], ["H", "4e", 0.4103, 0.6479, 0.5883], ["H", "4e", 0.4213, 0.5489, 0.0865], ["N", "4e", 0.3608, 0.6993, 0.0296], ["Cl", "4e", 0.4826, 0.7029, 0.3441]], "relaxed_in": "r²SCAN+rVV10", "starting_structure": "a measured one from the Crystallography Open Database"}, "values": {"filled_shells": {"C 2p": {"electrons_per_atom": 2.9, "centre_eV": -3.89, "lower_mark_eV": -7.9, "upper_mark_eV": -0.5}, "H 1s": {"electrons_per_atom": 0.6, "centre_eV": -5.72, "lower_mark_eV": -9.3, "upper_mark_eV": -2.6}, "N 2p": {"electrons_per_atom": 3.9, "centre_eV": -6.95, "lower_mark_eV": -8.9, "upper_mark_eV": -3.6}, "Cl 3p": {"electrons_per_atom": 5.7, "centre_eV": -0.5, "lower_mark_eV": -1.1, "upper_mark_eV": -0.1}}, "shares_within_0.3_eV_of_the_valence_band_top_percent": {"Cl 3p": 81, "C 2p": 13, "N 2p": 3, "H 1s": 2, "the rest": 1}, "shares_within_0.3_eV_of_the_conduction_band_bottom_percent": {"C 2p": 59, "H 1s": 17, "N 2p": 1, "the rest": 22}, "shares_of_the_highest_filled_state_percent": {"Cl 3p": 94, "N 2p": 4, "H 1s": 1, "C 2p": 1, "the rest": 1}, "shares_of_the_lowest_empty_state_percent": {"C 2p": 63, "H 1s": 15, "N 2p": 1, "the rest": 21}}, "ground_state": {"method": "r²SCAN+rVV10", "program": "our DFT code", "energy_above_hull_meV_per_atom": 250, "magnetic_order": "none"}, "notes_on_the_results": {"notes": ["The remaining notes are on the crystal's structure and ground state.", "Its volume ends 7% smaller than in the measured structure from which it began. The calculation leaves out thermal and zero-point expansion."]}, "run_times": {"this_property": ["Our DFT code, r²SCAN+rVV10 single point with density of states (56 atoms, 45 k-points, 360-point k-mesh for the density of states): 66 s on 16 vCPUs (AMD EPYC)."]}}